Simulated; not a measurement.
{"formula": "NiCu2Zn", "space_group": "P4/mmm", "property": "surface energy and work function", "of": {"face": "(1 1 1)", "termination": "NiCu2Zn, with NiCu2Zn at 2.07 Å beneath it as cut"}, "method": {"name": "r²SCAN on a slab", "program": "dft", "known_error": "In our r²SCAN tests, work functions were 0.2 eV too low on average and up to 0.7 (37 faces of 16 crystals), and five elements' mean surface energies within 21% of measurement; compounds' are untested."}, "notes": ["The slab has no spin, so any moment that Ni would take up at the face is left out.", "The surface stress is rough: in our test on one face of a metal, it went from 0.8 to 1.9 N/m with the mesh and the thickness.", "The cut breaks 18.0 Cu–Zn (2.55 Å), 18.0 Ni–Cu (2.55 Å), 9.0 Cu–Cu (2.51 Å) and 9.0 Ni–Zn (2.51 Å) bonds per nm², for the two new faces together.", "The slab is bare and stoichiometric. A learned potential (PET-OMat) chose its cut and starting positions, from which r²SCAN relaxed it. A reconstruction may have been missed, and no other thickness was tried."], "values": {"surface_energy_J_per_m2": 1.65, "work_function_eV": 4.84, "tensile_surface_stress_averaged_over_directions_N_per_m": 2.1, "outer_atoms_move_out_from_slab_middle_A": {"Ni": -0.12, "Cu": -0.02, "Zn": 0.08}}, "structure": {"cell": {"a": 3.543, "c": 3.665}, "sites": [["Ni", "1a", 0, 0, 0], ["Cu", "2e", 0, 0.5, 0.5], ["Zn", "1c", 0.5, 0.5, 0]], "relaxed_in": "r²SCAN", "starting_structure": "a measured one from the Crystallography Open Database", "slab": {"atoms": 28, "thickness_A": 14.5, "surface_cell": {"a": 5.01, "b": 5.1, "gamma": 60.6}}}, "ground_state": {"method": "r²SCAN", "program": "dft", "energy_above_hull_meV_per_atom": 6, "magnetic_order": "none"}, "run_times": {"this_property": ["The learned potential PET-OMat, first guess at the structure, which DFT may not use (4 atoms): 15 s on 4 vCPUs (Intel Xeon).", "The learned potential PET-OMat, screening and relaxations of candidate slabs, 3 runs (at most 112 atoms): from 18 s (1 face) to 76 s (13 faces) on 16 vCPUs (Intel Xeon), summing to 1.9 min.", "r²SCAN relaxation in a fixed cell, 3 runs (cell with vacuum, 4 steps): from 20 s (16 atoms, 121 k-points) to 35 s (28 atoms, 64 k-points) on 16 vCPUs (AMD EPYC), summing to 84 s.", "r²SCAN single point, 2 runs (cell with vacuum): 27 s (16 atoms, 240 k-points) and 38 s (28 atoms, 121 k-points) on 16 vCPUs (AMD EPYC).", "r²SCAN single point, 4 runs: from 14 s (4 atoms, 4,608 k-points) to 48 s (4 atoms, 3,872 k-points) on 4 vCPUs (AMD EPYC), summing to 2.1 min.", "Together these used 80 vCPU-minutes.", "These runs were for 3 cuts of its faces together."]}}